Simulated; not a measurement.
{"fragment": "CCHC", "formula": "C3H", "face": "Rh(111)", "about": "Part of a network of reactions for the thermal atomic layer deposition of Rh on itself. The slab was cut from the crystal at rev-vdW-DF2's lattice (a = 3.811 Å), and is 6.6 Å thick, with its lowest 50% of atoms held. In rev-vdW-DF2's tests of this slab with Cl, CO and an adatom, a finer k-mesh than the energies' moved an energy of adsorption by up to 0.01 eV (0.6%), a wider cell (where the site was the same) by 0.04 eV (2.1%), and more held layers by 0.06 eV (3.0%), where the percentages are of those energies' mean size. The clean slab has no moment in rev-vdW-DF2, but r²SCAN+rVV10 has a magnetic state that is 3 meV an atom lower, which isn't used.", "method": "Plane-wave PAW DFT. rev-vdW-DF2 made the structures and vibrations, from starts that learned potentials proposed, and r²SCAN+rVV10, optB88-vdW and RPBE are single points on those structures. optB88-vdW is close kin to rev-vdW-DF2, so their agreement shows little, and RPBE has no dispersion, so it binds large fragments too weakly. A star marks what is adsorbed. Each fragment is alone in its cell on a clean face, where a film that grows is crowded and rough. Energies are electronic, with no zero-point energy unless they say so. The slab is Rh64, with its lowest 32 atoms held, in a cell of 1.01 nm² by 22.5 Å, with a dipole correction. Its k-mesh is 2×2 shifted for structures and 3×3 shifted for energies, which are extrapolated from a Gaussian smearing of 0.2 eV. Each energy had a search for lower electronic states. rev-vdW-DF2's also tested for a magnet, and the other methods have spin only where it found one. Free molecules and solids were relaxed in rev-vdW-DF2 too, in cells and meshes of their own, and each method has one cutoff for them and the slab. Atoms count as bonded within 1.22 times the sum of their covalent radii plus 0.1 Å, and hollows of different stacking aren't told apart. Wavenumbers are with the slab held still, so by the reduced mass the stretch of a bond to one of its atoms is too low, by up to about half where that atom is much the lighter.", "search": "The learned potential PET-MAD relaxed 112 starts, which were made by docking it at random sites. It then tried 64 changes to the lowest. Another learned potential relaxed 144 more starts. DFT relaxed 2 of the proposed structures.", "known_errors": ["Against 9 binding energies of H, O and small molecules on Ru, Rh and Ir, derived from measurements, the mean absolute error was 0.33 eV (29% of the mean size) in rev-vdW-DF2, 0.49 (43%) in r²SCAN+rVV10, 0.33 (29%) in optB88-vdW and 0.29 (25%) in RPBE. In rev-vdW-DF2, all of them were too strong. RPBE's error is mostly that of NH₃ and two alkanes, which it binds too weakly or not at all. In rev-vdW-DF2, 7 differences between them of over 0.2 eV (0.61 on average) were 25% off, and 100% had the right sign. So rev-vdW-DF2 missed our pass mark (0.2 eV and 25%, with differences under 50% off and 85% right in sign). Trends between faces are barely tested. No measured case had a halogen, a precursor or a large ligand, or was on Mo or a compound.", "A random 75 early fragments were searched again, about three times as hard and from another seed. In rev-vdW-DF2 that found a state over 0.1 eV lower (3% of a mean formation energy) in 6 of them, by at most 0.8 eV. The larger ones among them had had about 50 to 65 starts on PET-MAD, where later ones have 112."], "first_starts_that_became_something_else_on_PET-MAD": {"CHCC*": 6}, "formation_energy_eV": {"reaction": "3 CH4(g) → CCHC* + 5.5 H2(g)", "rev-vdW-DF2": 3.86, "r²SCAN+rVV10": 4.15, "optB88-vdW": 4.0, "RPBE": 4.9, "range": "1.04 eV, 25% of their mean size (0.29 eV without RPBE)", "signs": "agree"}, "in_rev-vdW-DF2": {"bonded": "C to 3 Rh (×2); C to 1 Rh", "bonds_to_the_slab_Å": {"C1–Rh(s)": [1.95, 2.04, 2.06], "C2–Rh(s)": [2.14], "C4–Rh(s)": [1.95, 2.04, 2.06]}, "own_bonds_Å": {"C1–C2": 1.46, "C2–H3": 1.09, "C2–C4": 1.46}, "bader_charge_e": -0.6, "bader_charges_e": {"C1": -0.33, "C2": -0.05, "H3": 0.09, "C4": -0.32}, "work_function_eV": {"clean": 5.43, "with_it": 5.21}, "d_band_centre_of_the_bonded_atoms_when_clean_eV": -1.77, "largest_move_of_a_slab_atom_Å": 0.19, "wavenumbers_cm-1": "294 308 426 474 487 509 609 808 1018 1098 1166 3041", "poses_and_their_eV_above_it_on_the_structures_mesh": [["C to 3 Rh (×2); C to 1 Rh", 0.0], ["C to 3 Rh (×2); C to 1 Rh", 0.09]], "structure_Å": "C1 0.00 0.00 1.29; C2 -1.21 -0.39 2.00; H3 -1.21 -1.09 2.85; C4 -2.41 0.00 1.28; Rh(s) -1.20 -1.00 -0.05; Rh(s) 0.13 1.53 0.08; Rh(s) 1.48 -0.87 0.18; Rh(s) -2.56 1.53 0.08; Rh(s) -3.90 -0.87 0.19"}, "run_times": ["a search for a fragment's poses with the learned potential PET-MAD (68 atoms): 337 s on 16 vCPUs (AMD EPYC).", "relaxations with a learned potential, and not DFT (68 atoms): 6 s on one shared H100.", "rev-vdW-DF2 relaxation of a slab, 3 runs (64 to 68 atoms): 27 to 96 s each on 16 vCPUs (AMD EPYC).", "rev-vdW-DF2 single point on a slab, with a search for lower electronic states, 3 runs (64 to 68 atoms): 21 to 414 s each on 16 vCPUs (AMD EPYC).", "r²SCAN+rVV10 single point on a slab, with a search for lower electronic states, 2 runs (64 to 68 atoms): 103 to 187 s each on 16 vCPUs (AMD EPYC).", "optB88-vdW single point on a slab, with a search for lower electronic states, 2 runs (64 to 68 atoms): 43 to 70 s each on 16 vCPUs (AMD EPYC).", "RPBE single point on a slab, with a search for lower electronic states, 2 runs (64 to 68 atoms): 26 to 49 s each on 16 vCPUs (AMD EPYC).", "rev-vdW-DF2 force constants of an adsorbate by finite differences in the DFT code (68 atoms): 391 s on 16 vCPUs (AMD EPYC)."]}